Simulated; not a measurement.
{"formula": "NaHoS2", "space_group": "R-3m", "property": "Seebeck coefficient against doping and temperature", "of": {"carriers": "electrons"}, "method": {"name": "Boltzmann equation at a constant relaxation time, on HSE06's bands without spin–orbit coupling, as our own script fitted them to its levels and r²SCAN's", "program": "Our DFT code and BoltzTraP2 26.3.1", "known_error": "In our only tests with gaps over 1 eV in r²SCAN, on three oxides and TiCoSb, whose gaps reach 2.2 eV, it fell short of all 14 measured coefficients, typically by a third. Those tests were with spin–orbit coupling."}, "notes": ["BoltzTraP2 interpolated the bands from 312 k-points that symmetry leaves distinct, and misses further points near the edges by about 2 meV.", "Each mass is that of one parabolic band with as many electrons and the same conductivity or Seebeck coefficient.", "The values without an axis are for grains of all orientations side by side.", "While one sign of carrier conducts, the coefficient depends on how the relaxation time changes with energy, and not on its length. The second set of values has scattering in proportion to the density of states, which in doped crystals missed measurements by more, nearly always falling short, and sometimes had the wrong sign.", "The highest power factor is sought among the dopings of 10¹⁷ to 10²¹ per cm³ that give the coefficient the carriers' own sign, and leave the Fermi level within 0.5 eV of the gap.", "Doping only moves the Fermi level in the static crystal's bands, which is crude at 10²¹ per cm³. Phonon drag and polarons are left out, and whether the crystal can be so doped or so heated isn't calculated.", "The remaining notes are on the crystal's structure and ground state.", "Ho is calculated as trivalent, with its 4f electrons held in the core, so their moment and levels are left out. Its PAW file is pslibrary's, regenerated with an added f projector that was set by agreement with VASP.", "The gap in r²SCAN is usually too narrow, but the 4f levels that are left out, above all Pr's and Tb's, can really lie inside a wide gap, and make the real one narrower still."], "caution": "Some of these results are doubtful; see the notes after them.", "values": {"net_doping_per_cm3": [1e+18, 1e+19, 1e+20, 1e+21], "seebeck_coefficient_microvolt_per_K": {"300 K": [-529, -332, -151, -41], "600 K": [-620, -422, -230, -80], "900 K": [-674, -476, -282, -114]}, "seebeck_coefficient_with_scattering_by_density_of_states_microvolt_per_K": {"300 K": [-478, -284, -112, -21], "600 K": [-569, -372, -184, -45], "900 K": [-621, -423, -230, -69]}, "seebeck_coefficient_by_axis_microvolt_per_K": {"a": {"300 K": [-530, -333, -152, -42], "600 K": [-622, -424, -232, -83], "900 K": [-678, -480, -285, -120]}, "c": {"300 K": [-527, -330, -148, -36], "600 K": [-614, -416, -224, -69], "900 K": [-663, -465, -269, -95]}}, "conductivity_over_relaxation_time_1e18_per_ohm_m_s": {"300 K": [0.054, 0.54, 5.4, 48], "600 K": [0.052, 0.52, 5.2, 47], "900 K": [0.05, 0.5, 5.0, 46]}, "conductivity_over_relaxation_time_by_axis_1e18_per_ohm_m_s": {"a": {"300 K": [0.061, 0.61, 6.0, 56], "600 K": [0.059, 0.59, 5.9, 55], "900 K": [0.058, 0.58, 5.7, 55]}, "c": {"300 K": [0.041, 0.41, 4.0, 33], "600 K": [0.039, 0.39, 3.8, 32], "900 K": [0.036, 0.36, 3.5, 30]}}, "fermi_level_above_the_conduction_band_bottom_eV": {"300 K": [-0.09, -0.03, 0.05, 0.26], "600 K": [-0.24, -0.12, 0.01, 0.25], "900 K": [-0.42, -0.23, -0.05, 0.23]}, "conductivity_mass_in_electron_masses": {"300 K": [0.52, 0.52, 0.53, 0.58], "600 K": [0.54, 0.54, 0.54, 0.59], "900 K": [0.56, 0.56, 0.56, 0.61]}, "seebeck_mass_in_electron_masses": {"300 K": [1.3, 1.3, 1.3, 1.4], "600 K": [1.3, 1.3, 1.3, 1.4], "900 K": [1.4, 1.4, 1.4, 1.4]}, "highest_power_factor_over_relaxation_time_1e10_W_per_m_K2_s": {"300 K": 12, "600 K": 34, "900 K": 61}, "doping_at_that_power_factor_per_cm3": {"300 K": 1e+20, "600 K": 4e+20, "900 K": 8e+20}, "seebeck_coefficient_at_that_power_factor_microvolt_per_K": {"300 K": -130, "600 K": -135, "900 K": -130}, "gap_of_these_bands_eV": 3.22}, "structure": {"cell": {"a": 3.949, "c": 19.832}, "sites": [["Na", "3a", 0, 0, 0], ["Ho", "3b", 0, 0, 0.5], ["S", "6c", 0, 0, 0.2424]], "relaxed_in": "r²SCAN", "starting_structure": "a measured one from the Crystallography Open Database"}, "ground_state": {"method": "r²SCAN", "program": "our DFT code", "energy_above_hull_meV_per_atom": 0, "magnetic_order_without_4f_moments": "none"}, "notes_on_the_results": {"notes": ["The bands are r²SCAN's, corrected by a fit to HSE06's own levels at 58 k-points. Near the edges the fit misses a point that is left out of it by about 1 meV, on average.", "The bands have a gap of 3.22 eV, against a gap of 2.68 eV in r²SCAN. The 4f electrons of Ho are held in the core. That leaves out their moments, which would scatter the carriers, and their levels, which may lie in the gap and trap them.", "Within 0.3 eV of their bottom, the conduction bands have minima at the zone-boundary point k = (0, 0.5, 1) (3 valleys). Here k is in the reciprocal axes of the conventional cell. Valleys with a barrier of under 15 meV between them count as one.", "These bands leave out spin–orbit coupling, which our DFT code can't give with the PAW files that we made to hold 4f in the core. It would change the coefficient wherever it splits or moves a band's edge. In VASP's r²SCAN, the bands have a gap of 2.64 eV with it, and a gap of 2.71 eV without.", "The remaining notes are on the crystal's structure and ground state.", "Learned potentials relaxed some other structures of this formula and put them higher, and DFT didn't calculate them, so one may still be lower."]}, "run_times": {"this_property": ["Our DFT code, r²SCAN single point with band energies, 5 runs (4 atoms, 108 k-points): from 5 s (bands at 18 k-points) to 8 s (bands at 58 k-points) on 4 vCPUs (AMD EPYC), summing to 32 s.", "Gaussian-process model of a hybrid's correction to the bands, 3 runs: 1 to 2 s each on 4 vCPUs (AMD EPYC), summing to 5 s.", "Our DFT code, HSE06 single point with band energies, 2 runs (4 atoms, 64 k-points, light settings): 53 s (bands at 20 k-points) and 79 s (bands at 28 k-points) on 16 vCPUs (AMD EPYC).", "BoltzTraP2, band interpolation and Boltzmann transport (4 atoms, 4 bands, 312 irreducible k-points): 6 s on 4 vCPUs (AMD EPYC).", "BoltzTraP2, band interpolation and search for valleys (4 atoms, 4 bands, 312 irreducible k-points): 4 s on 4 vCPUs (AMD EPYC).", "Together these used 38 vCPU-minutes."]}}